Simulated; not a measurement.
{"formula": "Sr4YZn5", "space_group": "P4/mmm", "property": "relaxed structure and formation energy", "method": {"name": "r²SCAN", "program": "dft", "known_error": "On alloys and other crystals with few anions or none in our tests, it missed measured formation enthalpies by 0.05 eV per atom and volumes by 1.5% on average. Its competing phases and elements may have used any of our builds. Put on one zero, their energies agreed within 0.13 meV per atom in nine of ten, but about one magnetic run in fifty ended in another state."}, "notes": ["A learned potential took the relaxation's first steps, and DFT finished it. No distortion of lower symmetry was looked for, except any that an order of spins or orbitals brings, so the crystal may be unstable against one.", "The hull is built from a list of measured and predicted phases of these elements, in the same method. Most of those were relaxed by a learned potential and then loosely by DFT, which in a few left the potential's cell as it was.", "In our tests the cohesive energies of 22 transition metals missed by 0.4 eV per atom on average, and a compound carries its elements' errors in proportion.", "The states at the Fermi level are averaged over about 0.1 eV.", "A label such as Sr1 counts that element's sites, in the structure's order.", "The formation energy is relative to fcc Sr (ferromagnetic in r²SCAN, unlike the real metal; the moments lower that metal by about 8 meV per Sr atom), hcp Y (ferromagnetic in r²SCAN, unlike the real metal; the moments lower that metal by about 40 meV per Y atom) and hcp Zn.", "Our list of phases has no other structure of this formula, so none was compared."], "values": {"formation_energy_eV_per_atom": -0.199, "energy_above_hull_meV_per_atom": 66, "cohesive_energy_eV_per_atom": 2.07, "band_gap_eV": 0.0, "states_at_fermi_level_per_eV_per_atom": 0.7, "unenhanced_sommerfeld_coefficient_mJ_per_K2_per_mol_of_atoms": 1.65, "density_g_per_cm3": 4.6, "volume_Å3_per_atom": 27.69, "magnetic_order": "none", "dimensions_of_bonding": 3, "is_polar": false, "nearest_neighbours_Å": {"Zn–Zn": 3.02, "Y–Zn": 3.08, "Sr–Zn": 3.32}, "neighbours": {"Sr1": "8 Zn (4 at 3.35 and 4 at 3.43 Å), 1 Y at 3.64 Å and 4 Sr at 3.80 Å", "Sr2": "8 Zn (4 at 3.32 and 4 at 3.34 Å) and 4 Sr at 3.80 Å", "Y": "8 Zn at 3.08 Å and 2 Sr at 3.64 Å", "Zn1": "8 Sr at 3.34 Å", "Zn2": "1 Zn at 3.02 Å, 4 Y at 3.08 Å and 4 Sr at 3.43 Å", "Zn3": "8 Sr (4 at 3.32 and 4 at 3.35 Å)"}, "shortest_distances_of_other_pairs_Å": {"Y–Y": 3.8}, "lowest_mixture_of_other_formulas": [{"formula": "SrYZn4", "space_group": "P6/mmm", "share_of_atoms": 0.6, "formation_energy_eV_per_atom": -0.375, "structure_is_by_analogy": true}, {"formula": "SrZn", "space_group": "Pnma", "share_of_atoms": 0.2, "formation_energy_eV_per_atom": -0.201, "structure_is_from": "the Materials Project"}, {"formula": "Sr", "share_of_atoms": 0.2}], "energy_above_that_mixture_meV_per_atom": 66}, "structure": {"cell": {"a": 3.801, "c": 19.165}, "sites": [["Sr", "2g", 0, 0, 0.19], ["Sr", "2g", 0, 0, 0.3967], ["Y", "1a", 0, 0, 0], ["Zn", "1d", 0.5, 0.5, 0.5], ["Zn", "2h", 0.5, 0.5, 0.0787], ["Zn", "2h", 0.5, 0.5, 0.2946]], "relaxed_in": "r²SCAN", "before_relaxation": {"source": "a calculated one from the Alexandria database", "space_group": "P4/mmm", "cell": {"a": 3.816, "c": 19.315}, "sites": [["Sr", "2g", 0, 0, 0.1897], ["Sr", "2g", 0, 0, 0.3963], ["Y", "1a", 0, 0, 0], ["Zn", "1d", 0.5, 0.5, 0.5], ["Zn", "2h", 0.5, 0.5, 0.0794], ["Zn", "2h", 0.5, 0.5, 0.2941]]}}, "notes_on_the_results": {"notes": ["No lower state came from starting with parallel spins. The first, coarse run had moments, which died in the relaxation."]}, "run_times": {"relaxation_and_ground_state": ["The learned potential PET-MAD, first guess at the structure, which DFT may not use (10 atoms): 16 s on 4 vCPUs (AMD EPYC).", "r²SCAN single point, 5 runs (10 atoms): from 10 s (128 k-points, light settings) to 21 s (128 k-points, spin-polarised, light settings) on 4 vCPUs (AMD EPYC), summing to 77 s.", "r²SCAN relaxation, 2 runs (10 atoms, 144 k-points, spin-polarised, 4 steps): 14 to 15 s each on 16 vCPUs (AMD EPYC).", "r²SCAN single point with band energies (10 atoms, 162 k-points, bands at 111 k-points): 11 s on 16 vCPUs (AMD EPYC).", "Together these used 17 vCPU-minutes."]}}